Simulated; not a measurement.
{"material": "ZrSSe on SnSe₂", "family": "stacked monolayers of unlike semiconductors", "design": {"first": "SnSe2", "second": "ZrSSe"}, "what": "The band offsets of one monolayer on another. The barrier for an electron is the second sheet's conduction edge less the first's, and for a hole the first's valence edge less the second's. Where a sheet's two faces are of different elements, the one named last faces the other sheet. A polar sheet's free structure may be given either way up. No sheet's stability was tested. Structures are Cartesian, in Å.", "method": "Each free sheet is relaxed in r²SCAN+rVV10 within its structure type, after a rough relaxation in PBEsol. Its band edges against the vacuum are HSE06's, with r²SCAN's shift by spin–orbit coupling. A slightly strained common cell, relaxed in r²SCAN+rVV10, adds the dipole that joining makes. It stands for a twisted or incommensurate stack, on which the spacing and binding depend. The sheets' mixing of states and screening of each other are left out, as are excitons, and an alloy is one ordered cell. All is in VASP, without spin polarisation.", "check_against_measurements": {"summary": "No barrier for electrons was scored against a measurement in this family. Five between dichalcogenides of Mo, W or Pt were missed by 0.07 eV on average (Baranowski 2017, Li 2021, Catanzaro 2023, Zhao 2024, Zhang 2025). The one that was found for another sheet, from MoS₂ into BN, is converted from two measurements for holes that disagree (Xing 2020, Huberich 2026), and the calculation is 1.3 eV under their mean. The barrier for holes failed its check, mostly through doubtful measurements that it missed by up to 2.8 eV, as from WSe₂ into SnS₂ (Zribi 2019). It was 0.4 to 0.5 eV too small into BN from three dichalcogenides (Ulstrup 2019, Sushko 2020, Magorrian 2022), and 0.4 too large from MoSe₂ into PbI₂ (Xiao 2020). From WS₂ into GaS it is 0.97 eV, against 0.58 for stoichiometric GaS and 0.92 for a sulphur-poor film (Lu 2021). The least change below is a guess from those misses. No binding energy was checked.", "properties": {"barrier for electrons": {"bar": "unchecked", "least_change_taken_as_resolved": "0.6 eV"}}, "failed": {"barrier for holes": "an error in a change of 1.12 eV, against a bar of 0.35 and 1.07 for predicting no change, mostly through three doubtful measurements among nine"}}, "caution": "Some of these results are doubtful; see the notes after them.", "first": {"name": "SnSe2", "formula": "SnSe2", "structure_type": "octahedra, like CdI₂", "edges_against_the_facing_vacuum_eV": {"r2SCAN": {"valence": -6.34, "conduction": -5.214}, "HSE06": {"valence": -6.574, "conduction": -5.08}, "HSE06_with_spin_orbit_shift": {"valence": -6.52, "conduction": -5.068}}, "edges_in_this_cell's_zone": ["Γ", "M"], "gap_eV": 1.452, "least_direct_gap_eV": 1.83, "vacuum_rise_from_far_to_facing_side_eV": -0.0, "before_relaxing": {"symbols": ["Se", "Sn", "Se"], "cell": [[3.7037, 0.0, 0.0], [-1.85185, 3.207498, 0.0], [0.0, 0.0, 16.922763]], "positions": [[-0.0, 2.138332, 7.0], [0.0, 0.0, 8.461381], [1.85185, 1.069166, 9.922763]]}, "relaxed": {"symbols": ["Se", "Sn", "Se"], "cell": [[3.819432, 0.0, 0.0], [-1.909716, 3.307725, 0.0], [0.0, 0.0, 17.158352]], "positions": [[-0.0, 2.20515, 7.0], [-0.0, 0.0, 8.579176], [1.909716, 1.102575, 10.158352]]}}, "second": {"name": "ZrSSe", "formula": "ZrSeS", "structure_type": "octahedra, like CdI₂", "edges_against_the_facing_vacuum_eV": {"r2SCAN": {"valence": -6.253, "conduction": -5.174}, "HSE06": {"valence": -6.505, "conduction": -5.016}, "HSE06_with_spin_orbit_shift": {"valence": -6.389, "conduction": -5.012}}, "edges_in_this_cell's_zone": ["Γ", "M"], "gap_eV": 1.376, "least_direct_gap_eV": 1.981, "vacuum_rise_from_far_to_facing_side_eV": 0.084, "before_relaxing": {"symbols": ["S", "Zr", "Se"], "cell": [[3.6751, 0.0, 0.0], [-1.83755, 3.18273, 0.0], [0.0, 0.0, 17.151943]], "positions": [[-0.0, 2.12182, 7.0], [0.0, 0.0, 8.450097], [1.83755, 1.06091, 10.151943]]}, "relaxed": {"symbols": ["S", "Zr", "Se"], "cell": [[3.73564, 0.0, 0.0], [-1.86782, 3.235159, 0.0], [0.0, 0.0, 17.006284]], "positions": [[-0.0, 2.156773, 7.0], [-0.0, 0.0, 8.38677], [1.86782, 1.078386, 10.006284]]}}, "alignment": "type II, with electrons in SnSe₂ and holes in ZrSSe, 1.25 eV apart", "barriers_from_first_into_second_eV": {"electron": 0.126, "hole": -0.201}, "stack": {"principal_strains": [[-0.0109, -0.0109], [0.0113, 0.0113]], "spacing_A": 3.466, "rigid_binding_meV_per_A2": 13.3, "rise_of_second_sheet_by_the_dipole_eV": 0.07, "before_relaxing": {"symbols": ["Se", "Sn", "Se", "Se", "Sn", "Se", "Se", "Sn", "Se", "Se", "Sn", "Se", "Se", "Sn", "Se", "Se", "Sn", "Se", "Se", "Sn", "Se", "S", "Zr", "Se", "S", "Zr", "Se", "S", "Zr", "Se", "S", "Zr", "Se", "S", "Zr", "Se", "S", "Zr", "Se", "S", "Zr", "Se"], "cell": [[9.995035, 0.0, 0.0], [4.997518, 8.655954, 0.0], [0.0, 0.0, 23.440636]], "positions": [[9.995035, 5.770636, 7.0], [8.567173, 7.41939, 8.579176], [7.853242, 5.358448, 10.158352], [3.569655, 4.534071, 7.0], [12.136829, 6.182825, 8.579176], [11.422898, 4.121883, 10.158352], [7.139311, 3.297506, 7.0], [5.711449, 4.94626, 8.579176], [4.997518, 2.885318, 10.158352], [10.708966, 2.060942, 7.0], [9.281104, 3.709695, 8.579176], [8.567173, 1.648753, 10.158352], [4.283587, 0.824377, 7.0], [2.855724, 2.47313, 8.579176], [2.141793, 0.412188, 10.158352], [12.85076, 8.243766, 7.0], [6.42538, 1.236565, 8.579176], [10.708966, 7.831578, 10.158352], [6.42538, 7.007201, 7.0], [0.0, 0.0, 8.579176], [4.283587, 6.595013, 10.158352], [10.305035, 5.940636, 16.440636], [11.732898, 7.58939, 15.053866], [9.591104, 8.001578, 13.434352], [9.591104, 2.230941, 16.440636], [11.018966, 3.879695, 15.053866], [8.877173, 4.291883, 13.434352], [6.73538, 4.704071, 16.440636], [8.163242, 6.352825, 15.053866], [6.021449, 6.765013, 13.434352], [6.021449, 0.994376, 16.440636], [7.449311, 2.64313, 15.053866], [5.307518, 3.055318, 13.434352], [3.165724, 3.467506, 16.440636], [4.593587, 5.11626, 15.053866], [12.446829, 5.528448, 13.434352], [7.449311, 8.413766, 16.440636], [3.879655, 1.406565, 15.053866], [1.737862, 1.818753, 13.434352], [13.874691, 7.177201, 16.440636], [0.31, 0.17, 15.053866], [8.163242, 0.582189, 13.434352]]}, "relaxed": {"symbols": ["Se", "Sn", "Se", "Se", "Sn", "Se", "Se", "Sn", "Se", "Se", "Sn", "Se", "Se", "Sn", "Se", "Se", "Sn", "Se", "Se", "Sn", "Se", "S", "Zr", "Se", "S", "Zr", "Se", "S", "Zr", "Se", "S", "Zr", "Se", "S", "Zr", "Se", "S", "Zr", "Se", "S", "Zr", "Se"], "cell": [[9.995035, 0.0, 0.0], [4.997518, 8.655954, 0.0], [0.0, 0.0, 23.624354]], "positions": [[9.994434, 5.770619, 7.000667], [8.565822, 7.419464, 8.594016], [7.850028, 5.360565, 10.191065], [3.570008, 4.535279, 7.001023], [12.137099, 6.182911, 8.595198], [11.421429, 4.120131, 10.192659], [7.139123, 3.297172, 7.000825], [5.712158, 4.947766, 8.592803], [4.994245, 2.88346, 10.179177], [10.710597, 2.059837, 7.000874], [9.281781, 3.709503, 8.59506], [8.569751, 1.654627, 10.188142], [4.282837, 0.82364, 7.000573], [2.854782, 2.473417, 8.593304], [2.143531, 0.407275, 10.191864], [12.851544, 8.245224, 7.000537], [6.425527, 1.235863, 8.591694], [10.714684, 7.831007, 10.187653], [6.424051, 7.006845, 7.0], [0.000261, -0.000861, 8.593224], [4.281085, 6.596152, 10.193337], [10.305134, 5.939762, 16.623639], [11.73197, 7.58906, 15.258969], [9.586031, 8.001734, 13.657229], [9.591544, 2.230271, 16.624116], [11.019206, 3.878918, 15.259356], [8.879649, 4.288934, 13.65243], [6.73677, 4.706981, 16.624354], [8.163157, 6.353719, 15.259132], [6.023265, 6.766245, 13.64972], [6.020525, 0.994377, 16.622811], [7.448959, 2.642567, 15.258266], [5.310666, 3.057083, 13.669308], [3.164184, 3.466643, 16.623845], [4.593736, 5.116763, 15.256728], [12.447287, 5.529989, 13.65089], [7.448696, 8.414468, 16.623795], [3.880109, 1.407072, 15.256563], [1.736513, 1.821898, 13.652591], [13.876587, 7.175607, 16.623181], [0.310347, 0.169731, 15.257064], [8.161949, 0.577372, 13.657174]]}}, "notes_on_the_results": {"warnings": ["One barrier is too near zero for this method to settle the type of alignment."]}, "run_times": ["r²SCAN+rVV10 relaxation of a free sheet in VASP, on 8×8 k-points (3 atoms): 211 s on 16 vCPUs (AMD EPYC).", "r²SCAN and HSE06 bands of a free sheet in VASP, on 12×12 k-points, 2 runs (3 atoms): 125 to 139 s each on 16 vCPUs (Intel Xeon).", "r²SCAN bands of a free sheet with spin–orbit coupling in VASP, on 24×24 k-points, 2 runs (3 atoms): 206 to 272 s each on 16 vCPUs (AMD EPYC).", "r²SCAN+rVV10 relaxation of a free sheet in VASP, on 9×9 k-points (3 atoms): 398 s on 16 vCPUs (AMD EPYC).", "r²SCAN+rVV10 search for the stack's spacing in VASP, on 3×3 k-points (42 atoms): 2,079 s on 16 vCPUs (AMD EPYC).", "r²SCAN+rVV10 relaxation of the stack in VASP, on 3×3 k-points (42 atoms): 1,707 s on 16 vCPUs (AMD EPYC).", "r²SCAN+rVV10 energy and dipole of the stack in VASP, on 3×3 k-points (42 atoms): 1,200 s on 16 vCPUs (AMD EPYC).", "r²SCAN+rVV10 energy and dipole of the stack's lower sheet in VASP, on 3×3 k-points (21 atoms): 619 s on 16 vCPUs (AMD EPYC).", "r²SCAN+rVV10 energy and dipole of the stack's upper sheet in VASP, on 3×3 k-points (21 atoms): 750 s on 16 vCPUs (AMD EPYC)."]}